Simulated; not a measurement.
{"formula": "LiBaH3", "space_group": "Pm-3m", "property": "dielectric response", "method": {"name": "r²SCAN perturbation theory, at 0 K", "program": "dft", "known_error": "In our tests against measurements, in r²SCAN, electronic permittivities of main-group and closed-shell compounds were typically 4% too high (65 crystals), and static ones under 20 were 4% off (85, mostly measured at room temperature)."}, "notes": ["The indices and the reflectance, at normal incidence, hold well below the gap and above the vibrations, and the polarisability is by Clausius and Mossotti's relation.", "Tensors have x along a and y in the plane of a and b, and a Born tensor is that of the atom at its site's listed position, with a row for each direction of the field.", "The listed frequencies are harmonic, at Γ and transverse, with each degenerate set given once. Stability away from Γ wasn't calculated.", "The remaining notes are on the crystal's structure and ground state.", "The gap in r²SCAN is typically 20 to 30% too narrow, by our tests."], "caution": "Some of these results are doubtful; see the notes after them.", "structure": {"cell": {"a": 3.999}, "sites": [["Li", "1a", 0, 0, 0], ["Ba", "1b", 0.5, 0.5, 0.5], ["H", "3d", 0.5, 0, 0]], "relaxed_in": "r²SCAN", "starting_structure": "a calculated one from the Materials Project"}, "values": {"static_permittivity": 13.7, "electronic_permittivity": 4.49, "ionic_permittivity": 9.25, "refractive_index": 2.12, "principal_refractive_indices": [2.119, 2.119, 2.119], "birefringence": 0.0, "reflectance_below_the_gap": 0.129, "electronic_polarisability_Å3_per_formula_unit": 8.21, "static_permittivity_tensor": [[13.7, 0, 0], [0, 13.7, 0], [0, 0, 13.7]], "electronic_permittivity_tensor": [[4.49, 0, 0], [0, 4.49, 0], [0, 0, 4.49]], "born_charges_e": [{"site": "Li", "mean": 0.89}, {"site": "Ba", "mean": 2.37}, {"site": "H", "mean": -1.09, "tensor": [[-0.91, 0, 0], [0, -1.18, 0], [0, 0, -1.18]]}], "infrared_active_frequencies_cm-1": [281, 591, 930], "permittivity_that_each_adds": [1.35, 7.9, 0.0], "other_optical_frequencies_cm-1": [661], "highest_polar_longitudinal_frequency_cm-1": 992}, "ground_state": {"method": "r²SCAN", "program": "dft", "energy_above_hull_meV_per_atom": 0, "magnetic_order": "none"}, "notes_on_the_results": {"notes": ["The k-mesh may be coarse for the vibrations. It wasn't refined further, since a small error in their forces would change the static permittivity by under 4%.", "Of the 9.25 that the ions add to the mean permittivity, 7.90 comes from the vibration at 591 cm⁻¹ (kinetic energy 87% H and 13% Li) and 1.35 from that at 281 cm⁻¹ (83% Li and 11% H). The polar vibrations' mean frequency, weighted by what each adds and taken over inverse squares, is 482 cm⁻¹.", "The lowest optical vibration's kinetic energy is 83% Li and 11% H, and the highest one's 100% H.", "The structure's symmetry forbids piezoelectricity.", "The remaining notes are on the crystal's structure and ground state.", "Learned potentials relaxed some other structures of this formula and put them higher, and DFT didn't calculate them, so one may still be lower."]}, "run_times": {"this_property": ["r²SCAN DFPT Γ-point phonons, permittivity and Born charges with their ground state (5 atoms, 128 k-points, further k-points of its own for the field's response): 11 s on 4 vCPUs (AMD EPYC)."]}}